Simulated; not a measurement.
{"formula": "Ba4In2Te2Se5", "space_group": "P4/mbm", "property": "point defect", "of": {"defect": "Te on Se's site", "site": ["Se", "8k", 0.3408, 0.8408, 0.1977]}, "method": {"name": "r²SCAN+rVV10 supercell at one k-point, searched from several starting structures in PBEsol, corrected for its size, and set against HSE06's band edges", "program": "VASP 6.6.1, with our DFT code for the band edges and the permittivity, and pydefect 0.10.1 for the correction", "known_error": "This sort of defect wasn't checked systematically, but donors' levels deeper than 0.1 eV were 0.4 eV from measured ones on average, and anion vacancies' 0.6 eV, and localised holes were up to 0.8 eV too deep; formation energies were 0.5 eV off for Schottky and Frenkel pairs, nearly all in halides, and a like calculation of neutral oxygen vacancies was 0.8 eV off."}, "notes": ["Charges from +2 to −2 were calculated, in a supercell of 52 atoms whose images lie 12.2 Å apart. There, at one mean-value k-point, away from Γ, VASP relaxed 18 defect structures with PBEsol, and then, with r²SCAN+rVV10, the best at each charge that the defect held. A relaxation stops, often at its first step in the second functional, once it is predicted to gain under 4 meV more in the first or 8 meV in the second, and that gain is counted. One that runs out of steps may have up to 50 meV left. The size correction (after Kumagai and Oba) uses a static permittivity of 13.3 to 14.2 by axis. Of two sites it is on the one that is lowest at a charge of 0, by 0.14 eV in PBEsol. Its other charges were started only there, and on another site its levels may differ.", "An electron that might trap itself beside it wasn't sought. Only the nearest neighbours are listed, so longer bonds may be left out. HSE06 often makes so wide a gap too narrow, by a few tenths of an eV or, in the widest, by over 2 eV, so levels may lie further from one edge or both than is given, and one just inside the true gap may be missed. The edges' error also passes into the formation energies of charged states, and of those with a shallow or localised carrier.", "The remaining notes are on the crystal's structure and ground state.", "The gap in r²SCAN+rVV10 is typically 20 to 30% too narrow, by our tests.", "With spin–orbit coupling a gap in r²SCAN+rVV10 is usually too narrow, so it needn't be nearer the real one than the gap without."], "caution": "Some of these results are doubtful; see the notes after them.", "values": {"host_band_gap_eV": 2.67, "stable_charges": [1, 0], "further_charges_may_be_stable": true, "transition_levels": [{"charges": "+1/0", "above_valence_band_eV": 0.3, "below_conduction_band_eV": 2.36, "kind": "hole localised at the defect"}], "formation_energy_with_fermi_level_at_valence_band_top_eV": {"+1": 0.0, "0": 0.3}, "formation_energy_with_fermi_level_in_mid_gap_eV": 0.3, "growth_for_these_energies": {"favours_the_defect": "most", "chemical_potentials_from_elements_at_0_K_eV": {"Te": -0.07, "Se": -0.68}, "in_equilibrium_with": ["solid BaTe from the Materials Project", "solid BaIn₂Te₄ from the Materials Project"]}, "opposite_growth": {"chemical_potentials_from_elements_at_0_K_eV": {"Te": 0.0, "Se": -0.4}, "in_equilibrium_with": ["solid BaSe from the Materials Project", "solid Ba₂In₂Se₅ from the Materials Project"], "adds_to_formation_energy_eV": 0.21}, "unpaired_electrons": {"+1": 1, "0": 0}, "capture_of_a_carrier": {"charge_before": 1, "captures": "electron", "zero_phonon_line_eV": 2.36, "relaxation_energy_eV": 0.46, "mean_phonon_energy_meV": 14, "huang_rhys_factor": 33.8, "classical_barrier_to_nonradiative_capture_eV": 1.96, "emission_peak_if_radiative_eV": 1.9, "emission_width_at_300_K_eV": 0.37}}, "structure": {"cell": {"a": 8.605, "c": 11.338}, "sites": [["Ba", "4e", 0, 0, 0.2867], ["Ba", "4g", 0.155, 0.655, 0], ["In", "4f", 0, 0.5, 0.345], ["Te", "4h", 0.1815, 0.6815, 0.5], ["Se", "2a", 0, 0, 0], ["Se", "8k", 0.3408, 0.8408, 0.1977]], "relaxed_in": "r²SCAN+rVV10", "starting_structure": "a calculated one from the Materials Project"}, "ground_state": {"method": "r²SCAN+rVV10", "program": "our DFT code", "energy_above_hull_meV_per_atom": 0, "magnetic_order": "none"}, "notes_on_the_results": {"notes": ["Aligned by the mean electrostatic potential, HSE06's valence-band top lies 0.30 eV below r²SCAN+rVV10's, and its conduction-band bottom 0.19 eV above r²SCAN+rVV10's, whose gap is 2.17 eV with the supercell's settings. These values leave out spin–orbit coupling, which narrows the ground state's gap by 0.14 eV. Unless it is said below, a deep level stays put while those edges move, so its depth changes by that edge's shift.", "At the level (+1/0) the hole is localised on and around one Se (one with 6 Ba neighbours). Its energy is taken from the orbital that it empties, in the distorted cell with that orbital filled, since r²SCAN would spread it out, and moves with the valence-band top from r²SCAN to HSE06.", "At a charge of 0, it has 1 In at 2.71 Å and 5 Ba at 3.31 to 3.61 Å, where Se had 1 In at 2.56 Å and 5 Ba at 3.18 to 3.51 Å. At a charge of −2, it has 1 In at 2.72 Å and 5 Ba at 3.34 to 3.63 Å, where Se had 1 In at 2.56 Å and 5 Ba at 3.18 to 3.51 Å. At a charge of +1 the defect has the localised hole. 48% of its orbital is on one Se, with 20% on one Te nearby. The Se's 6 bonds to Ba, of 3.25 to 3.30 Å, lengthen by between 0.02 and 0.21 Å.", "At a charge of +1 the defect can capture an electron from the conduction-band bottom, which frees 2.36 eV. The atoms then move, by 5.5 amu^½ Å in mass-weighted distance, and give 0.46 eV to phonons, so the emission peaks at 1.90 eV. Of that relaxation, 0.14 eV is the correction for the cell's size, mostly for the ions' polarisation beyond it. The motion and its forces are only those within the cell. By the forces that set off that motion, the phonons' mean energy is 14 meV, and so the Huang–Rhys factor is 34. That makes the band 0.19 eV wide at half its height in the cold, and 0.37 eV at 300 K. The two states' parabolas cross 2.0 eV up, which is the classical barrier to capture without light. Any error in HSE06's gap passes into these energies. Stiff modes rule the phonons' mean energy, so the Huang–Rhys factor is a lower bound. The electron is taken from its band's edge, though by this method it first traps itself in this crystal, by perhaps 0.26 eV, which would lower the zero-phonon line by as much. In our tests in GaN, this method's emission peaks were 0.15 to 0.9 eV too low.", "These further numbers aren't settled. With a calculated band mass of 0.82 free-electron masses, a hydrogen-like model would bind the hole at a charge of −1 by roughly 0.24 eV.", "At a charge of −2, but for the move of the conduction-band bottom to HSE06's, electrons are bound hardly more deeply than in the perfect crystal, if at all, and may lie on the host. So that charge isn't counted. Whether a charge more negative than 0 is stable isn't known, since that turns on an energy that this method can't give.", "These numbers aren't settled, and are only for information. With the Fermi level at the valence-band top, the formation energy came out at 5.12 eV at a charge of −2. Counted from the valence-band top, the runs put the level (0/−2) at 2.41 eV.", "The remaining notes are on the crystal's structure and ground state.", "The ground state's band edges weren't searched for again with spin–orbit coupling, so its gap with that may be too wide."]}, "run_times": {"this_property": ["Our DFT code, r²SCAN single point, 2 runs (26 atoms): 15 s (18 k-points) and 37 s (54 k-points) on 4 vCPUs (Intel Xeon 6975P-C).", "Our DFT code, r²SCAN single point with band energies, 3 runs (26 atoms, 18 k-points): from 27 s (bands at 4 k-points) to 97 s (bands at 16 k-points) on 4 vCPUs, summing to 2.8 min.", "Our DFT code, r²SCAN single point with band energies (26 atoms, 18 k-points, bands at 25 k-points): 4 s on one H100 GPU.", "Our DFT code, HSE06 single point with band energies (26 atoms, 18 k-points, bands at 3 k-points): 3.9 min on 32 vCPUs (AMD EPYC).", "Our DFT code, r²SCAN single point with band energies (26 atoms, 32 k-points, bands at 4 k-points): 33 s on 4 vCPUs (Intel Xeon 6975P-C).", "Our DFT code, r²SCAN DFPT Γ-point phonons, permittivity and Born charges with their ground state (26 atoms, 36 k-points, further k-points of its own for the field's response): 2.1 min on 16 vCPUs (AMD EPYC).", "pydefect, finite-size charge corrections, 24 runs: 2 to 6 s each on 4 vCPUs (AMD EPYC), summing to 70 s.", "Its runs, timed or not, include those on the perfect crystal, and any on an element, but not those behind its hull of competing phases."]}}